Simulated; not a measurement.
{"material": "amorphous SiO₂/largely crystalline HfO₂ with an oxide layer of 75% Ag and 25% Mg", "family": "dipole layers between amorphous silica and largely crystalline hafnia", "design": {"dopant": "Mg", "codopant": "Ag", "share": 75}, "added_cations_1e14_per_cm2": {"Ag": 5.44, "Mg": 1.81}, "method": "Learned potentials made this structure. NEP89 quenched the two films, and PET-MAD relaxed them, and then, with every mass set to 25 u, melted the middle of the stack at 5000 K, held it at 3200 K for 4.5 ps, cooled it to 1400 K in 9 ps and then to 100 K, and relaxed it. r²SCAN at 500 eV (PAW, Γ point, dipole correction) then relaxed it for up to 12 steps, towards 0.12 eV/Å. Atoms tagged 0 stayed where the potentials put them, and those tagged 2 moved as one body. The undoped stacks' and crystalline oxides' values were calculated beforehand in the DFT code, with the same PAW files. A threshold shift is the vacuum step of a blank, which is the same stack with a layer of HfO₂, less this stack's.", "check_against_measurements": "This method missed its check: for six elements, differences between mean shifts were 0.32 V off, where 0.25 was allowed and predicting no change gives 0.44. That supports a large change's direction, and not its size. The other quantities are unchecked. No measured shift was compared for Ag.", "limits": "There is no silicon channel, gate metal or fixed charge, and the layer was put at the interface by hand. The potentials have no explicit long-range electrostatics. PET-MAD's energies favour large dipoles more than r²SCAN's do, so it probably exaggerates differences between layers. The slab's free faces can set its gap. The melt's height is fixed by an assumed volume for each oxide, which the added thickness mostly repeats.", "note": "This is one small glass. Its step scatters from glass to glass by 0.6 to 1.2 V, depending on the layer, so only the mean of many is a prediction. A state's shares are as the DFT code divides it among the atoms, and another division would give other shares.", "zero_of_the_shifts": "The blank only adds HfO₂ to HfO₂, which should shift nothing, yet its vacuum step lies 0.26 ± 0.05 V from that of the stack with no layer, for an unknown cause. So the zero of these shifts is unsure by about that much, and those from the blank were mostly more negative than the measured ones.", "threshold_shift_of_all_cells_V": {"mean": -0.831, "standard_error": 0.078, "cells": 123, "mean_from_the_stack_with_no_layer": -0.569}, "r2SCAN": {"vacuum_step_hafnia_less_silica_eV": -1.911, "slab_gap_eV": 2.254, "highest_filled_state_shares": {"O": 0.4, "Si": 0.01, "Hf": 0.02, "Ag": 0.57, "Mg": 0.0}, "lowest_empty_state_shares": {"O": 0.39, "Si": 0.01, "Hf": 0.1, "Ag": 0.5, "Mg": 0.0}, "threshold_shift_V": 1.115, "largest_force_left_eV_per_angstrom": 0.069, "dopants": {"Ag": {"effective_coordination_number": 2.84, "oxygen_bond_angstrom": 2.252, "share_of_its_oxygens_on_Si": 0.29, "share_of_its_oxygens_on_Hf": 0.79}, "Mg": {"effective_coordination_number": 3.64, "oxygen_bond_angstrom": 1.95, "share_of_its_oxygens_on_Si": 0.75, "share_of_its_oxygens_on_Hf": 0.25}}, "Si_O_Si_bridges": 43, "oxygens_on_one_Si": 10, "O_O_bonds": 0}, "structure_from_the_learned_potentials": {"cell_angstrom": [10.5, 10.5, 28.0], "elements": "O Si O O Si O O O Si O O O Si Si O O Si O O Si Si Si O O O O O O O Si Si O O Si O Si Si O Si O O O O O O O Si O O Si O Si O Si O Si O O O Si O O O Si O O Si Si O O O O O O Hf O O Hf O Hf O Hf O O Hf O O O O O O Hf O O Hf Hf O O Hf O Hf O O O O O O Hf Hf Hf O Hf O Hf Hf O Hf O O O O Hf O O O Hf Hf O O Hf O O O Hf O O Hf O O O Hf O O O Ag O O Ag Ag Ag Mg Mg O O Ag Ag O", "tags": "1110100111100111100000000110110111001101000010001111101001101001000010112221222212112121221121211111221121111122211211221122122112221211122212211111111111111", "positions_angstrom": [[8.371, 5.818, 12.29], [7.964, 7.306, 11.896], [5.99, 6.197, 8.958], [5.727, 4.44, 7.175], [2.509, 8.145, 11.12], [9.86, 3.636, 5.775], [4.069, 10.345, 7.514], [6.529, 7.754, 12.651], [2.25, 2.709, 13.229], [7.068, 4.008, 9.644], [3.184, 7.234, 12.231], [3.89, 1.062, 5.171], [5.192, 7.603, 5.959], [6.179, 0.99, 10.679], [0.998, 4.668, 9.697], [3.312, 5.621, 8.845], [1.735, 5.968, 9.056], [2.062, 2.992, 5.524], [9.553, 6.292, 5.933], [6.739, 4.906, 8.333], [4.602, 10.347, 5.969], [10.162, 10.208, 6.401], [0.714, 2.523, 7.712], [4.682, 3.587, 5.087], [3.867, 2.398, 7.43], [7.755, 7.647, 10.323], [2.391, 1.264, 12.463], [0.279, 1.008, 5.604], [8.842, 2.186, 8.935], [8.511, 8.654, 9.257], [3.622, 2.554, 5.81], [4.788, 8.342, 14.545], [4.843, 1.364, 11.639], [6.364, 8.336, 14.23], [6.201, 0.14, 6.136], [4.479, 6.776, 8.803], [10.111, 9.394, 11.717], [0.626, 1.931, 10.123], [4.22, 1.172, 8.456], [3.152, 1.118, 9.703], [7.399, 4.626, 5.199], [4.439, 8.884, 5.261], [8.222, 4.952, 7.646], [5.248, 6.187, 5.165], [5.676, 1.34, 9.149], [1.017, 6.368, 7.641], [5.783, 4.693, 5.583], [9.318, 7.638, 8.269], [1.642, 3.613, 11.966], [0.594, 3.478, 10.722], [3.459, 9.614, 11.354], [3.36, 0.725, 11.276], [9.159, 8.258, 12.48], [8.778, 4.847, 6.1], [6.483, 9.976, 10.946], [7.301, 9.563, 6.639], [8.658, 9.953, 5.86], [3.682, 2.92, 14.053], [4.157, 7.845, 9.932], [10.303, 7.266, 7.025], [7.383, 1.98, 11.141], [10.142, 0.188, 7.955], [4.367, 7.405, 7.33], [8.218, 3.008, 10.197], [7.586, 9.566, 8.242], [0.325, 8.695, 6.371], [10.347, 1.604, 8.723], [0.586, 2.57, 6.096], [9.481, 3.652, 11.02], [6.732, 8.081, 6.236], [9.48, 9.559, 10.221], [1.634, 7.283, 10.0], [8.685, 9.441, 20.898], [5.185, 6.718, 21.098], [1.686, 8.193, 22.483], [1.388, 6.53, 14.794], [3.427, 1.797, 22.907], [10.432, 0.356, 21.377], [5.178, 4.189, 20.901], [10.432, 5.605, 21.384], [0.034, 5.399, 19.349], [5.187, 8.192, 22.488], [1.217, 5.511, 17.119], [7.144, 9.77, 14.322], [6.933, 0.354, 21.384], [9.679, 1.333, 15.389], [6.931, 1.794, 22.912], [6.93, 0.281, 19.229], [10.435, 9.488, 22.85], [1.683, 6.718, 21.095], [10.196, 8.276, 18.306], [8.957, 4.37, 18.672], [1.682, 1.469, 21.091], [8.394, 0.03, 17.158], [8.679, 2.941, 22.488], [0.37, 7.354, 16.604], [3.047, 3.684, 17.016], [7.085, 5.209, 19.139], [6.787, 1.386, 17.568], [0.209, 3.079, 18.223], [1.68, 2.94, 22.485], [6.938, 9.488, 22.861], [9.886, 0.118, 12.743], [5.468, 2.941, 17.924], [3.435, 7.048, 22.907], [7.181, 7.311, 15.169], [1.404, 0.528, 17.195], [5.166, 4.615, 18.83], [7.08, 6.334, 16.843], [10.099, 1.359, 17.306], [10.432, 1.794, 22.908], [3.433, 5.605, 21.382], [8.684, 6.719, 21.096], [1.569, 9.664, 18.656], [1.69, 4.377, 18.676], [8.682, 1.471, 21.095], [4.797, 3.529, 15.755], [10.277, 0.214, 19.191], [3.437, 9.491, 22.859], [10.436, 7.046, 22.912], [8.285, 2.626, 17.82], [9.139, 10.177, 14.519], [5.19, 9.439, 20.902], [5.183, 1.467, 21.098], [3.361, 5.336, 19.317], [8.686, 8.192, 22.485], [6.932, 5.604, 21.386], [8.97, 5.707, 17.149], [10.037, 8.675, 15.394], [3.432, 0.355, 21.381], [6.923, 4.237, 22.862], [1.689, 9.44, 20.898], [2.02, 8.262, 17.269], [5.179, 2.942, 22.487], [5.524, 1.492, 15.92], [3.334, 10.435, 19.186], [8.518, 9.275, 18.763], [8.674, 4.191, 20.904], [6.937, 7.044, 22.913], [1.68, 4.189, 20.901], [2.011, 4.685, 15.449], [10.425, 4.236, 22.858], [3.428, 4.24, 22.859], [3.823, 5.321, 15.006], [5.152, 9.128, 18.644], [7.168, 7.98, 18.086], [1.22, 3.168, 14.411], [4.017, 7.697, 16.667], [7.506, 4.788, 13.902], [3.617, 0.717, 16.806], [5.248, 8.581, 11.303], [3.348, 7.018, 14.045], [1.14, 8.94, 11.708], [5.183, 5.956, 17.403], [5.418, 0.85, 13.764], [10.288, 6.093, 13.387], [6.555, 4.435, 15.745]]}, "structure_after_r2SCAN": {"cell_angstrom": [10.5, 10.5, 28.0], "elements": "O Si O O Si O O O Si O O O Si Si O O Si O O Si Si Si O O O O O O O Si Si O O Si O Si Si O Si O O O O O O O Si O O Si O Si O Si O Si O O O Si O O O Si O O Si Si O O O O O O Hf O O Hf O Hf O Hf O O Hf O O O O O O Hf O O Hf Hf O O Hf O Hf O O O O O O Hf Hf Hf O Hf O Hf Hf O Hf O O O O Hf O O O Hf Hf O O Hf O O O Hf O O Hf O O O Hf O O O Ag O O Ag Ag Ag Mg Mg O O Ag Ag O", "tags": "1110100111100111100000000110110111001101000010001111101001101001000010112221222212112121221121211111221121111122211211221122122112221211122212211111111111111", "positions_angstrom": [[8.239, 5.812, 12.218], [7.848, 7.317, 11.872], [5.986, 6.19, 8.964], [5.727, 4.44, 7.175], [2.435, 8.141, 11.112], [9.86, 3.636, 5.775], [4.069, 10.345, 7.514], [6.4, 7.716, 12.623], [2.098, 2.66, 13.19], [7.047, 3.991, 9.633], [3.129, 7.206, 12.184], [3.89, 1.062, 5.171], [5.192, 7.603, 5.959], [6.129, 1.007, 10.706], [0.97, 4.689, 9.69], [3.304, 5.626, 8.862], [1.728, 5.978, 9.05], [2.062, 2.992, 5.524], [9.553, 6.292, 5.933], [6.739, 4.906, 8.333], [4.602, 10.347, 5.969], [10.162, 10.208, 6.401], [0.714, 2.523, 7.712], [4.682, 3.587, 5.087], [3.867, 2.398, 7.43], [7.692, 7.679, 10.302], [2.282, 1.24, 12.402], [0.279, 1.008, 5.604], [8.83, 2.16, 8.951], [8.501, 8.647, 9.244], [3.622, 2.554, 5.81], [4.603, 8.243, 14.537], [4.762, 1.379, 11.625], [6.175, 8.249, 14.212], [6.201, 0.14, 6.136], [4.479, 6.776, 8.803], [10.045, 9.371, 11.729], [0.616, 1.943, 10.123], [4.22, 1.172, 8.456], [3.118, 1.113, 9.669], [7.399, 4.626, 5.199], [4.439, 8.884, 5.261], [8.222, 4.952, 7.646], [5.248, 6.187, 5.165], [5.664, 1.333, 9.165], [1.017, 6.368, 7.641], [5.783, 4.693, 5.583], [9.318, 7.638, 8.269], [1.584, 3.632, 11.954], [0.557, 3.495, 10.697], [3.364, 9.614, 11.329], [3.287, 0.728, 11.24], [9.019, 8.284, 12.496], [8.778, 4.847, 6.1], [6.428, 10.002, 11.02], [7.301, 9.563, 6.639], [8.658, 9.953, 5.86], [3.484, 2.898, 14.053], [4.143, 7.859, 9.909], [10.303, 7.266, 7.025], [7.336, 1.998, 11.16], [10.142, 0.188, 7.955], [4.367, 7.405, 7.33], [8.19, 2.995, 10.195], [7.586, 9.566, 8.242], [0.325, 8.695, 6.371], [10.347, 1.604, 8.723], [0.586, 2.57, 6.096], [9.448, 3.656, 11.013], [6.732, 8.081, 6.236], [9.462, 9.542, 10.22], [1.598, 7.314, 9.958], [8.292, 9.331, 20.831], [4.793, 6.608, 21.03], [1.294, 8.082, 22.416], [1.145, 6.46, 14.743], [3.035, 1.687, 22.84], [10.04, 0.246, 21.31], [4.786, 4.079, 20.834], [10.04, 5.495, 21.317], [-0.338, 5.312, 19.278], [4.795, 8.082, 22.421], [0.782, 5.334, 16.988], [6.941, 9.688, 14.316], [6.541, 0.244, 21.317], [9.38, 1.248, 15.364], [6.539, 1.684, 22.845], [6.554, 0.194, 19.166], [10.043, 9.378, 22.783], [1.291, 6.608, 21.028], [9.799, 8.169, 18.224], [8.587, 4.262, 18.623], [1.29, 1.358, 21.024], [8.051, -0.072, 17.114], [8.287, 2.831, 22.421], [0.017, 7.227, 16.559], [2.717, 3.627, 16.982], [6.696, 5.119, 19.073], [6.453, 1.281, 17.481], [-0.154, 2.961, 18.226], [1.287, 2.83, 22.418], [6.546, 9.378, 22.794], [9.825, 0.106, 12.739], [5.146, 2.843, 17.888], [3.042, 6.938, 22.84], [6.99, 7.205, 15.131], [1.053, 0.39, 17.148], [4.78, 4.508, 18.771], [6.743, 6.223, 16.787], [9.75, 1.255, 17.285], [10.039, 1.683, 22.841], [3.041, 5.495, 21.315], [8.292, 6.609, 21.029], [1.196, 9.53, 18.603], [1.316, 4.289, 18.585], [8.29, 1.361, 21.028], [4.55, 3.551, 15.744], [9.9, 0.089, 19.136], [3.045, 9.38, 22.792], [10.044, 6.936, 22.844], [7.939, 2.534, 17.737], [8.941, 10.101, 14.436], [4.798, 9.329, 20.835], [4.791, 1.357, 21.031], [2.979, 5.26, 19.249], [8.294, 8.082, 22.418], [6.54, 5.494, 21.318], [8.611, 5.613, 17.119], [9.805, 8.617, 15.358], [3.04, 0.244, 21.314], [6.53, 4.126, 22.795], [1.297, 9.329, 20.831], [1.676, 8.063, 17.296], [4.787, 2.832, 22.42], [5.2, 1.444, 15.862], [2.94, 10.351, 19.141], [8.133, 9.169, 18.693], [8.281, 4.081, 20.837], [6.544, 6.934, 22.846], [1.287, 4.079, 20.834], [1.733, 4.587, 15.367], [10.032, 4.126, 22.791], [3.036, 4.129, 22.792], [3.537, 5.274, 14.965], [4.761, 9.159, 18.534], [6.75, 7.897, 18.01], [0.996, 3.036, 14.331], [3.697, 7.594, 16.608], [7.36, 4.735, 13.814], [3.256, 0.667, 16.717], [5.174, 8.608, 11.291], [3.126, 6.95, 13.995], [1.055, 8.866, 11.76], [4.827, 5.692, 17.212], [5.353, 0.861, 13.725], [10.079, 5.998, 13.372], [6.347, 4.348, 15.628]]}, "run_times": ["melt and quench of 2 cells with the learned potential PET-MAD, 64 runs (157 atoms): 2,581 to 6,597 s each on 4 vCPUs (AMD EPYC, Intel Xeon).", "r²SCAN relaxation, 125 runs (157 atoms): 120 to 1,118 s each on 16 vCPUs (AMD EPYC, Intel Xeon).", "HSE06 single point, 4 runs (157 atoms): 373 to 488 s each on 16 vCPUs (AMD EPYC)."]}